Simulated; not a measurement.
{"formula": "Hf3Ti2Al4", "space_group": "C2/m", "property": "electric field gradients and quadrupole couplings", "method": {"name": "r²SCAN", "program": "dft", "known_error": "In our tests on 74 crystals, 83 quadrupole couplings of various elements lay typically 10% from the measured ones, and within 25% four times in five, though small ones can be far off."}, "notes": ["The gradients are for atoms at rest. Vzz is the tensor's principal value of largest size. A coupling is the size of eQVzz/h, for the isotope's tabulated quadrupole moment Q (Stone, IAEA, INDC(NDS)-0833, 2021). A site's number counts its element's sites in the structure's order.", "Spin–orbit coupling is left out, which can move the gradients at and beside Hf. In our tests it moved some heavy elements' by next to nothing, and Bi's in Bi₂Se₃ by over half."], "caution": "Some of these results are doubtful; see the notes after them.", "structure": {"cell": {"a": 10.2, "b": 4.48, "c": 8.477, "beta": 122.29}, "sites": [["Hf", "2a", 0, 0, 0], ["Hf", "4i", 0.3417, 0, 0.3252], ["Ti", "4i", 0.3603, 0, 0.691], ["Al", "4i", 0.0506, 0, 0.3841], ["Al", "4i", 0.2935, 0, 0.9552]], "relaxed_in": "r²SCAN", "starting_structure": "a calculated one from the Alexandria database"}, "values": {"sites": {"Hf1": {"Vzz_1e21_V_per_m2": -28.2, "asymmetry": 0.34, "isotope": "177Hf", "quadrupole_coupling_size_MHz": 2301, "highest_NQR_line_MHz": 487}, "Hf2": {"Vzz_1e21_V_per_m2": -18.8, "asymmetry": 0.29, "isotope": "177Hf", "quadrupole_coupling_size_MHz": 1530, "highest_NQR_line_MHz": 325}, "Ti": {"Vzz_1e21_V_per_m2": 2.65, "asymmetry": 0.62, "isotope": "49Ti", "quadrupole_coupling_size_MHz": 15.8, "highest_NQR_line_MHz": 3.25}, "Al1": {"Vzz_1e21_V_per_m2": -2.3, "asymmetry": 0.53, "Vzz_axis": "along b", "isotope": "27Al", "quadrupole_coupling_size_MHz": 8.15, "highest_NQR_line_MHz": 2.33}, "Al2": {"Vzz_1e21_V_per_m2": 2.07, "asymmetry": 0.71, "Vzz_axis": "at 77° to its shortest bond (to Al)", "isotope": "27Al", "quadrupole_coupling_size_MHz": 7.35, "highest_NQR_line_MHz": 2.04}}}, "ground_state": {"method": "r²SCAN", "program": "dft", "energy_above_hull_meV_per_atom": 114, "magnetic_order": "none"}, "notes_on_the_results": {"notes": ["By Löwdin's projections, Al1's p orbital along the axis of Vzz holds 0.92 electrons, and the two across it 0.81 each on average; Al2's p orbital along the axis of Vzz holds 0.77 electrons, and the two across it 0.83 each on average. These counts move charge from anions to cations, so they compare only between sites with like neighbours, and to about 0.03 electron. In our tests an imbalance of under 0.2 electron followed the gradient poorly.", "At Hf1, Hf2 and Ti, a coarser mesh of k-points may change the gradient by up to a quarter, or by 0.04 × 10²¹ V/m² where it is small."]}, "run_times": {"this_property": ["r²SCAN single point with electric field gradients, 2 runs (9 atoms): 15 s (1,176 k-points) and 36 s (2,592 k-points) on 16 vCPUs (AMD EPYC).", "r²SCAN single point (9 atoms, 576 k-points): 9 s on 16 vCPUs (AMD EPYC).", "Together these used 16 vCPU-minutes."]}}